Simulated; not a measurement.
{"formula": "Zr5Bi4", "space_group": "I4/m", "property": "magnetic ground state among collinear orders", "method": {"name": "r²SCAN+rVV10", "program": "dft", "known_error": "On metals with no moment on V to Ni or in an f shell in our tests, it told rightly whether a magnet has a net moment or is an antiferromagnet in 4 of 7, gave moments to 7 of 18 that have no magnetic order, and made weak magnets' moments several times too large. Its competing phases and elements may have used any of our builds. Put on one zero, their energies agreed within 0.13 meV per atom in nine of ten, but about one magnetic run in fifty ended in another state."}, "notes": ["The moments are spins alone, and a site's is that within a sphere whose radius is about 0.4 of its atom's shortest bond.", "A label such as Zr1 counts that element's sites, in the structure's order.", "The values with spin–orbit coupling rest on a further run, with no atom moved and the spins started along c. All the others leave it out."], "caution": "Some of these results are doubtful; see the notes after them.", "values": {"magnetic_order": "ferromagnetic", "kind_of_order_is_decided_in_this_method": true, "net_moment_μB_per_formula_unit": 2.71, "magnetisation_T": 0.13, "site_moments_μB": {"Zr1": 0.49, "Zr2": 0.32}, "spin_polarisation_at_fermi_level_percent": -23, "with_spin_orbit": {"sizes_of_spin_moments_μB": {"Zr": {"from": 0.29, "to": 0.46}}, "net_spin_moment_μB_per_formula_unit": 2.47}, "without_it_on_the_same_k_points": {"sizes_of_spin_moments_μB": {"Zr": {"from": 0.3, "to": 0.47}}, "net_spin_moment_μB_per_formula_unit": 2.54}, "list_of_orders": [{"order": "parallel spins", "energy_meV_per_magnetic_atom": 0}, {"order": "spins opposed in none of the Zr1–Zr1 pairs at 3.95 Å and all of the Zr2–Zr2 pairs at 7.45 Å (0.3 μB on only 3/5 of the Zr)", "energy_meV_per_magnetic_atom": 7.0}, {"order": "spins opposed in all of the Zr1–Zr1 pairs at 3.95 Å (0.5 μB on only 1/5 of the Zr)", "energy_meV_per_magnetic_atom": 9.9}]}, "structure": {"cell": {"a": 11.08, "c": 3.954}, "sites": [["Zr", "2a", 0, 0, 0], ["Zr", "8h", 0.3112, 0.3723, 0], ["Bi", "8h", 0.0531, 0.2853, 0]], "relaxed_in": "r²SCAN+rVV10", "starting_structure": "a calculated one from the Alexandria database"}, "ground_state": {"method": "r²SCAN+rVV10", "program": "dft", "energy_above_hull_meV_per_atom": 89}, "notes_on_the_results": {"notes": ["By their coarse meshes of k-points, the list's energies can be several meV off.", "The polarisation is averaged over about 0.1 eV, and is negative since it favours the minority spin.", "Another structure of this formula, one built by analogy in space group P6_3/mcm, lies 29 meV per atom below the crystal.", "DFT often gives a metal weak moments that the real one lacks, so this one's may not be real.", "This is the lowest state found from 12 collinear starts. The list's distances and energies, per Zr, are from rougher runs with fewer k-points, on the structure relaxed from parallel spins. With the two compared states relaxed and with the full k-points, the best other state lies 4.2 meV per Zr higher. The list leaves out further states, from +10.1 up."]}}